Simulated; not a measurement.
{"series": "The residual resistivity of conductors with N between the sites, about 12 for each 100 of all the crystal's sites", "what_changes": "the host", "about": "These values are gathered from the members' own records, and the series may have further members that aren't given here. A pair of members is compared in the methods that have both. The methods disagree on it if two put it in opposite orders, each by more than any stated margin, and it's otherwise too close to tell if one is within that margin. Signs are counted likewise. A percentage is null where the mean size is within the margin. Agreement between methods doesn't show that they're right.", "quantities": [{"quantity": "the residual resistivity, in µΩ·cm", "methods_and_checks": [{"for": ["Cu (fcc), with 12.0 for each 100 of all its sites", "Al (fcc), with 12.0 for each 100 of all its sites", "Al3Sc (L12), with 12.0 for each 100 of all its sites", "Co (hcp), with 12.0 for each 100 of all its sites", "CoSi (B20), with 12.0 for each 100 of all its sites", "CuAl2 (θ phase), with 11.9 for each 100 of all its sites", "Ir (fcc), with 12.0 for each 100 of all its sites", "IrAl (CsCl type), with 11.8 for each 100 of all its sites (begun at the place that a learned potential chose)", "Mo (bcc), with 12.0 for each 100 of all its sites", "MoSi2 (C11b), with 12.2 for each 100 of all its sites", "NiAl (CsCl type), with 11.8 for each 100 of all its sites", "NiSi (MnP type), with 12.0 for each 100 of all its sites", "NiSi2 (fluorite), with 12.1 for each 100 of all its sites", "Rh (fcc), with 12.0 for each 100 of all its sites", "RhAl (CsCl type), with 11.8 for each 100 of all its sites", "Ru (hcp), with 12.0 for each 100 of all its sites", "RuAl (CsCl type), with 11.8 for each 100 of all its sites", "Ta (bcc), with 12.0 for each 100 of all its sites", "Ti (hcp), with 12.0 for each 100 of all its sites", "TiSi2 (C54), with 11.9 for each 100 of all its sites", "W (bcc), with 12.0 for each 100 of all its sites", "WSi2 (C11b), with 12.2 for each 100 of all its sites"], "about": "The Kubo–Greenwood formula on plane-wave DFT in VASP, with our own extrapolation from an added scattering rate η to none, in three random supercells of about 200 sites, with their atoms at rest after relaxations by a learned potential and then PBEsol. That potential alone chose the place between the sites. The cells' scatter leaves a value unsure by several per cent or more, in all the methods alike, so close members' order is unsure. We didn't calculate whether a crystal would hold so much disorder. We compared about 680 of our results with about 3 defects for each 100 sites, in PBEsol, with the dilute limit by another method and program, which they needn't match exactly. In hosts with ample carriers, about 530 defects with no spin gave a median of 0.99 times that limit, with four fifths between 0.78 and 1.22 times, and all between 0.3 and 2.5. Another 70 weak scatterers, whose limit is under 5 µΩ·cm, gave 0.8 to 2.3 times, and 34 that were run with spin 0.2 to 1.9. In semimetals and other hosts with few carriers, 46 gave 0.1 to 3.3 times. That leaves out the cases that we call unresolved and ten whose guests lay in another place, and no larger amount was compared. The functionals share these errors, so their spread is no bound on them. This method narrowly passed its lab check on crystals. r²SCAN (or PBEsol, for three with moments) was off by a factor of 1.32 on average, where our limit for passing is 1.35, against the measured residual resistivities of 21 crystals with 2 to 26% of vacancies or solutes. It gave 0.6 to 1.3 times the measured value, but 3.5 times for one nitride whose perfect crystal is unstable. It put in the right order all ten pairs that differ only in amount, and whose measured values differ by over 20%. None had interstitials or exchanged atoms, and none was of NiAl, TiN, Ru, Mo, Rh or Ir."}, {"for": ["IrAl (CsCl type), with 11.8 for each 100 of all its sites (begun at the place that a DFT search chose)"], "about": "The Kubo–Greenwood formula on plane-wave DFT in VASP, with our own extrapolation from an added scattering rate η to none, in three random supercells of about 200 sites, with their atoms at rest after relaxations by a learned potential and then PBEsol. The cells' scatter leaves a value unsure by several per cent or more, in all the methods alike, so close members' order is unsure. We didn't calculate whether a crystal would hold so much disorder. We compared about 680 of our results with about 3 defects for each 100 sites, in PBEsol, with the dilute limit by another method and program, which they needn't match exactly. In hosts with ample carriers, about 530 defects with no spin gave a median of 0.99 times that limit, with four fifths between 0.78 and 1.22 times, and all between 0.3 and 2.5. Another 70 weak scatterers, whose limit is under 5 µΩ·cm, gave 0.8 to 2.3 times, and 34 that were run with spin 0.2 to 1.9. In semimetals and other hosts with few carriers, 46 gave 0.1 to 3.3 times. That leaves out the cases that we call unresolved and ten whose guests lay in another place, and no larger amount was compared. The functionals share these errors, so their spread is no bound on them. This method narrowly passed its lab check on crystals. r²SCAN (or PBEsol, for three with moments) was off by a factor of 1.32 on average, where our limit for passing is 1.35, against the measured residual resistivities of 21 crystals with 2 to 26% of vacancies or solutes. It gave 0.6 to 1.3 times the measured value, but 3.5 times for one nitride whose perfect crystal is unstable. It put in the right order all ten pairs that differ only in amount, and whose measured values differ by over 20%. None had interstitials or exchanged atoms, and none was of NiAl, TiN, Ru, Mo, Rh or Ir."}], "members": [{"member": "Cu (fcc), with 12.0 for each 100 of all its sites", "r²SCAN": 134.0, "PBEsol": 129.0, "LDA": 130.0}, {"member": "Al (fcc), with 12.0 for each 100 of all its sites", "r²SCAN": 43.2, "PBEsol": 40.1, "LDA": 39.6}, {"member": "Al3Sc (L12), with 12.0 for each 100 of all its sites", "r²SCAN": 106.0, "PBEsol": 103.0, "LDA": 102.0}, {"member": "Co (hcp), with 12.0 for each 100 of all its sites", "note": "Its moments began parallel, and its electrons' spins never flip. Unaligned moments or spin–orbit coupling could raise the value. r²SCAN tends to overestimate metals' moments. The methods differ by over 30%.", "PBEsol": 76.4, "r²SCAN": 98.6, "LDA": 69.0}, {"member": "CoSi (B20), with 12.0 for each 100 of all its sites", "note": "Its moments began parallel, and its electrons' spins never flip. Unaligned moments or spin–orbit coupling could raise the value. r²SCAN tends to overestimate metals' moments. Above about 300 µΩ·cm, localisation and the functionals' too small gaps matter, so the true value may be far higher. The perfect crystal should give zero, but gives 310 µΩ·cm in PBEsol, 370 µΩ·cm in r²SCAN and 290 µΩ·cm in LDA, as the fit can take low transitions between a crystal's own bands for scattering. But these cells' spectrum in PBEsol is flat on average up to 0.3 eV, and each method's value is within 10% of what its lowest 0.05 eV gives with no fit, so the fit probably doesn't err so here. The perfect crystal has few or slow carriers, which so few k-points sample poorly, so with few or weak defects the value may be off severalfold. A relaxation stopped early, with forces of up to 0.16 eV/Å and pressures of up to 0.4 GPa.", "PBEsol": 342.0, "r²SCAN": 448.0, "LDA": 337.0}, {"member": "CuAl2 (θ phase), with 11.9 for each 100 of all its sites", "note": "A cell changed its shape by 3%, which a film's surroundings might not allow.", "r²SCAN": 79.6, "PBEsol": 80.1, "LDA": 80.0}, {"member": "Ir (fcc), with 12.0 for each 100 of all its sites", "r²SCAN": 47.7, "PBEsol": 46.7, "LDA": 46.2}, {"member": "IrAl (CsCl type), with 11.8 for each 100 of all its sites (begun at the place that a DFT search chose)", "note": "Spin–orbit coupling, which these values lack, raised the resistivity of a lone defect of their sort by 18% in our other runs. A relaxation stopped early, with forces of up to 0.44 eV/Å and pressures of up to 0.1 GPa.", "r²SCAN": 195.0, "PBEsol": 186.0, "LDA": 184.0}, {"member": "IrAl (CsCl type), with 11.8 for each 100 of all its sites (begun at the place that a learned potential chose)", "note": "Spin–orbit coupling, which these values lack, raised the resistivity of a lone defect of their sort by 18% in our other runs. ", "r²SCAN": 207.0, "PBEsol": 194.0, "LDA": 191.0}, {"member": "Mo (bcc), with 12.0 for each 100 of all its sites", "r²SCAN": 61.0, "PBEsol": 59.1, "LDA": 58.5}, {"member": "MoSi2 (C11b), with 12.2 for each 100 of all its sites", "note": "Above about 300 µΩ·cm, localisation and the functionals' too small gaps matter, so the true value may be far higher. The perfect crystal has few or slow carriers, which so few k-points sample poorly, so with few or weak defects the value may be off severalfold. A relaxation stopped early, with forces of up to 1.21 eV/Å and pressures of up to 0.2 GPa.", "r²SCAN": 679.0, "PBEsol": 639.0, "LDA": 635.0}, {"member": "NiAl (CsCl type), with 11.8 for each 100 of all its sites", "r²SCAN": 166.0, "PBEsol": 158.0, "LDA": 156.0}, {"member": "NiSi (MnP type), with 12.0 for each 100 of all its sites", "note": "A cell changed its shape by 9%, which a film's surroundings might not allow. So it may no longer have the named structure.", "r²SCAN": 200.0, "PBEsol": 190.0, "LDA": 188.0}, {"member": "NiSi2 (fluorite), with 12.1 for each 100 of all its sites", "note": "A relaxation stopped early, with forces of up to 0.27 eV/Å and pressures of up to 0.3 GPa.", "r²SCAN": 242.0, "PBEsol": 208.0, "LDA": 201.0}, {"member": "Rh (fcc), with 12.0 for each 100 of all its sites", "r²SCAN": 25.8, "PBEsol": 25.8, "LDA": 25.7}, {"member": "RhAl (CsCl type), with 11.8 for each 100 of all its sites", "note": "A cell changed its shape by 6%, which a film's surroundings might not allow. A relaxation stopped early, with forces of up to 0.15 eV/Å and pressures of up to 0.1 GPa.", "r²SCAN": 203.0, "PBEsol": 196.0, "LDA": 195.0}, {"member": "Ru (hcp), with 12.0 for each 100 of all its sites", "r²SCAN": 53.1, "PBEsol": 52.6, "LDA": 52.3}, {"member": "RuAl (CsCl type), with 11.8 for each 100 of all its sites", "r²SCAN": 91.8, "PBEsol": 90.2, "LDA": 89.9}, {"member": "Ta (bcc), with 12.0 for each 100 of all its sites", "r²SCAN": 63.2, "PBEsol": 59.9, "LDA": 58.2}, {"member": "Ti (hcp), with 12.0 for each 100 of all its sites", "r²SCAN": 113.0, "PBEsol": 113.0, "LDA": 111.0}, {"member": "TiSi2 (C54), with 11.9 for each 100 of all its sites", "note": "A cell changed its shape by 4%, which a film's surroundings might not allow.", "r²SCAN": 165.0, "PBEsol": 162.0, "LDA": 163.0}, {"member": "W (bcc), with 12.0 for each 100 of all its sites", "note": "Spin–orbit coupling, which these values lack, raised the resistivity of a lone defect of their sort by 27% in our other runs.", "r²SCAN": 65.6, "PBEsol": 63.0, "LDA": 62.5}, {"member": "WSi2 (C11b), with 12.2 for each 100 of all its sites", "note": "Above about 300 µΩ·cm, localisation and the functionals' too small gaps matter, so the true value may be far higher. The perfect crystal has few or slow carriers, which so few k-points sample poorly, so with few or weak defects the value may be off severalfold. A cell changed its shape by 3%, which a film's surroundings might not allow.", "r²SCAN": 551.0, "PBEsol": 508.0, "LDA": 504.0}], "agreement": {"margin": 2.0, "all methods": {"on_each_member's_sign": {"agree": 23, "disagree": 0}, "on_each_pair's_order": {"agree": 248, "disagree": 3, "too_close_to_tell": 2}}, "PBEsol against r²SCAN": {"on_each_member's_sign": {"agree": 23, "disagree": 0}, "on_each_pair's_order": {"agree": 248, "disagree": 2, "too_close_to_tell": 3}, "mean_difference": -13.8, "mean_absolute_difference_as_percent_of_the_mean_size": 7.9, "mean_absolute_difference_in_changes_between_members_as_percent_of_their_mean_size": 12.2}, "LDA against r²SCAN": {"on_each_member's_sign": {"agree": 23, "disagree": 0}, "on_each_pair's_order": {"agree": 248, "disagree": 3, "too_close_to_tell": 2}, "mean_difference": -15.6, "mean_absolute_difference_as_percent_of_the_mean_size": 8.9, "mean_absolute_difference_in_changes_between_members_as_percent_of_their_mean_size": 13.5}}}]}